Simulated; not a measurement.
{"formula": "MgZn7O8", "space_group": "Cm", "property": "point defect", "of": {"defect": "Li on Mg's site"}, "method": {"name": "r²SCAN supercell at one k-point, searched from several starting structures in PBEsol, corrected for its size, and set against HSE06's band edges", "program": "VASP 6.6.1, with our DFT code for the band edges and the permittivity, and pydefect 0.10.1 for the correction", "known_error": "Twenty-four acceptors' levels were 0.26 eV from measured ones on average, and mostly too deep, and localised holes were up to 0.8 eV too deep; formation energies were 0.5 eV off for Schottky and Frenkel pairs, nearly all in halides, and a like calculation of neutral oxygen vacancies was 0.8 eV off."}, "notes": ["Charges from +1 to −1 were calculated, in a supercell of 64 atoms whose images lie 10.0 Å apart. There, at one mean-value k-point, away from Γ, VASP relaxed eight defect structures with PBEsol, and then, with r²SCAN, the best at each charge that the defect held. A relaxation stops, often at its first step in the second functional, once it is predicted to gain under 4 meV more in the first or 8 meV in the second, and that gain is counted. One that runs out of steps may have up to 50 meV left. The size correction (after Kumagai and Oba) uses a static permittivity of 8.2 to 9.1 by axis.", "The remaining notes are on the crystal's structure and ground state.", "The gap of an oxide of Zn, Cd, In or tetravalent Sn in r²SCAN is often half the real one."], "caution": "Some of these results are doubtful; see the notes after them.", "structure": {"cell": {"a": 10.398, "b": 6.478, "c": 7.649, "beta": 132.82}, "sites": [["Mg", "2a", 0, 0, 0], ["Zn", "2a", 0.0854, 0, 0.6678], ["Zn", "2a", 0.5023, 0, 0.0019], ["Zn", "2a", 0.5832, 0, 0.6656], ["Zn", "4b", 0.2499, 0.2514, 0.4994], ["Zn", "4b", 0.3349, 0.2482, 0.167], ["O", "2a", 0.1894, 0, 0.9999], ["O", "2a", 0.2754, 0, 0.6672], ["O", "2a", 0.6926, 0, 0.0006], ["O", "2a", 0.775, 0, 0.6682], ["O", "4b", 0.0245, 0.2493, 0.166], ["O", "4b", 0.441, 0.2505, 0.5001]], "relaxed_in": "r²SCAN", "starting_structure": "an ordered model of a disordered alloy, made by putting other elements into a structure from the Materials Project or the Crystallography Open Database and relaxing it with the learned potential PET-OMat"}, "values": {"host_band_gap_eV": 2.82, "stable_charges": [0, -1], "further_charges_may_be_stable": true, "transition_levels": [{"charges": "0/-1", "above_valence_band_eV": 0.57, "below_conduction_band_eV": 2.25}], "formation_energy_with_fermi_level_at_valence_band_top_eV": {"+1": 2.07, "0": 1.51, "-1": 2.08}, "formation_energy_with_fermi_level_in_mid_gap_eV": 0.67, "growth_for_these_energies": {"favours_the_defect": "most", "chemical_potentials_from_elements_at_0_K_eV": {"Li": -2.47, "Mg": -4.85}, "in_equilibrium_with": ["the phases into which the crystal would decompose, in its place", "O₂ gas at 1000 K and 1 bar", "solid ZnO from the Materials Project", "solid Li₁₀Zn₄O₉ from the Materials Project"]}, "unpaired_electrons": {"0": 1, "-1": 0}}, "ground_state": {"method": "r²SCAN", "program": "our DFT code", "energy_above_hull_meV_per_atom": 12, "magnetic_order": "none"}, "notes_on_the_results": {"notes": ["Aligned by the mean electrostatic potential, HSE06's valence-band top lies 0.92 eV below r²SCAN's, and its conduction-band bottom 0.36 eV above r²SCAN's, whose gap is 1.54 eV with the supercell's settings. Unless it is said below, a deep level stays put while those edges move, so its depth changes by that edge's shift.", "At the level (0/−1) the hole is localised on a single O (one with 1 Li and 3 Zn neighbours), though it is at the point of spreading. Its energy is taken from the orbital that it empties, in the distorted cell with that orbital filled, since r²SCAN would spread it out, and moves with the valence-band top from r²SCAN to HSE06. In our tests holes that spread this far over their neighbours came out 0.2 to 0.3 eV too deep in a cell of the usual size. It isn't known whether the defect can turn positive, since no starting structure put a second hole into the first one's distortion.", "At a charge of −1, it has 4 O at 1.96 Å, where Mg had 4 O at 1.96 Å. At a charge of 0 the defect has the localised hole. 50% of its orbital is on one O. The O's 3 bonds to Zn, of 1.93 Å, lengthen by 0.05 Å, and its bond to Li, of 1.95 Å, lengthens by 0.38 Å. The O moves 0.20 Å relative to those neighbours.", "At a charge of +1 it or the atoms near it can rearrange, but the best such structure that was found misses being stable by 0.56 eV where it comes nearest: it has 4 O at 1.85 to 1.91 Å, where Mg had 4 O at 1.96 Å, and lies 0.3 Å off the site, and 2 O atoms have moved 0.9 Å off their sites.", "These energies put the crystal 12 meV per atom above its competing phases of other formulas, which is within the functional's error, so it is taken as level with them, which narrows the chemical potentials' range or fixes them.", "The following capture's numbers are only for information, and aren't settled, since the carrier is loosely trapped, and in GaN such a one's emission came out 0.8 eV too low. At a charge of 0 the defect can capture an electron from the conduction-band bottom, which frees 2.25 eV. The atoms then move, by 1.9 amu^½ Å in mass-weighted distance, and give 0.72 eV to phonons, so the emission peaks at 1.53 eV. Of that relaxation, 0.27 eV is the correction for the cell's size, mostly for the ions' polarisation beyond it. The motion and its forces are only those within the cell. By the forces that set off that motion, the phonons' mean energy is 50 meV, and so the Huang–Rhys factor is 15. That makes the band 0.45 eV wide at half its height in the cold, and 0.52 eV at 300 K. The two states' parabolas cross 0.80 eV up, which is the classical barrier to capture without light. Any error in HSE06's gap passes into these energies.", "O₂ is taken as no richer than at 1000 K and 1 bar, and all else is at 0 K. With the Fermi level less than 0.74 eV below the conduction-band bottom its energy is below zero, so it would form until it had pushed the Fermi level back.", "Only the nearest neighbours are listed, so longer bonds may be left out. HSE06 often makes so wide a gap too narrow, by a few tenths of an eV or, in the widest, by over 2 eV, so levels may lie further from one edge or both than is given, and one just inside the true gap may be missed. The edges' error also passes into the formation energies of charged states, and of those with a shallow or localised carrier."]}, "run_times": {"this_property": ["Our DFT code, r²SCAN single point (16 atoms, 45 k-points): 9 s on 4 vCPUs (AMD EPYC 9R45).", "Our DFT code, HSE06 single point (16 atoms, 45 k-points): 49 s on 16 vCPUs (Intel Xeon 6975P-C).", "Our DFT code, r²SCAN single point with band energies (16 atoms, 100 k-points, bands at 4 k-points): 26 s on 4 vCPUs (Intel Xeon 6975P-C).", "Our DFT code, r²SCAN DFPT Γ-point phonons, permittivity and Born charges with their ground state (16 atoms, 96 k-points, 336-point k-mesh for the density and further k-points of its own for the field's response): 19 min on 4 vCPUs (Intel Xeon Platinum 8488C).", "pydefect, finite-size charge corrections, 11 runs: 2 to 3 s each on 4 vCPUs, summing to 27 s.", "Its runs, timed or not, include those on the perfect crystal, and any on an element, but not those behind its hull of competing phases."]}}